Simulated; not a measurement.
{"material": "amorphous Ta₀.₈Si₀.₂O₂.₄ on GaN", "family": "amorphous insulators on GaN and silicon carbide", "design": {"channel": "GaN", "host": "Ta", "guest": "Si", "share": 0.2, "nitrogen": 0}, "what": "one periodic stack of amorphous Ta₀.₈Si₀.₂O₂.₄ and GaN(0001), with two interfaces", "formula": "Ga120Ta24H18N120O81Si6", "method": "Quenched from the melt with the learned potential PET-MAD, and partly relaxed in r²SCAN with the channel's inner planes held. The barriers use this stack's line-up, HSE06 edges for the channel, and dielectric-dependent PBE0 edges for the vibrating glass. The channel is two mirrored halves, whose backs are capped with hydrogen and face each other across a gap.", "check_against_measurements": {"summary": "Barriers for holes were compared with 18 photoemission values from three groups, mostly of simple oxides on GaN. A change of insulator within one group's values was 0.63 eV off, against 1.03 eV for predicting no change, but among the metal oxides alone it was hardly better than predicting no change. Barriers for electrons failed the same check (1.6 eV off, no better than no change), and oxynitrides, the interface's own dipole and the other properties are unchecked.", "properties": {"barrier for holes": {"bar": "missed, with an error in a change of 0.63 eV, where 0.5 was allowed and predicting no change gives 1.03", "least_change_taken_as_resolved": "0.65 eV"}}, "failed": {"barrier for electrons": "an error in a change of 1.63 eV, against a bar of 0.50 and 1.60 for predicting no change"}}, "known_limit": "Against 12 measured cases on GaN and SiC, ten of this method's conduction edges were within about 0.8 eV, as often high as low. MgO's was about 3 eV too low, and that of an oxide of Al and Ti 1.5 eV too high. So a change in the barrier for electrons between insulators was no better than predicting none.", "caveats": ["By our own rule, a cell is partly crystallised if its cations' strongest Bragg peak is over half a perfect crystal's. Glassy ones have 0.15 to 0.4 of it, and some lie between.", "The hybrid's gaps of these glasses can miss those of real films by about 2 eV either way. Silica's is 9.9 eV against a measured 8.9 (Afanas'ev and Stesmans, 2000), and MgO's barriers on GaN are 2.3 eV for holes and 0.1 for electrons, against a measured 1.2 and 2.8 (Supardan and colleagues, 2019)."], "against_photoemission": "This very pair wasn't compared. In the check's Ta₂O₅ on GaN, the insulator's conduction edge over the channel's valence edge is 0.78 eV above one group's measured value, and the barrier for holes is 0.44 eV above one group's measured value. This design may miss by another amount.", "quench_ps": 13.8, "partly_crystallised": false, "strongest_bragg_peak_of_the_cations": 0.225, "barriers_ev": {"electrons": 1.334, "holes": 1.565}, "r2scan_gap_at_one_k_point_ev": 2.23, "largest_force_left_ev_angstrom": 0.131, "structure_from_learned_potential": {"lattice_angstrom": [[9.567, 5.524, 0.0], [-9.567, 5.524, 0.0], [0.0, 0.0, 46.002]], "sites_fractional": [["Ga", 0.0002, 0.4979, 0.6123], ["Ga", 0.1671, 0.8321, 0.609], ["Ga", 0.9978, 0.9964, 0.608], ["Ga", 0.1698, 0.3352, 0.6105], ["Ga", 0.3325, 0.6641, 0.6094], ["Ga", 0.334, 0.1635, 0.6096], ["Ga", 0.5019, 0.5019, 0.6083], ["Ga", 0.6672, 0.8305, 0.6083], ["Ga", 0.5024, 0.9995, 0.6113], ["Ga", 0.6673, 0.3332, 0.6103], ["Ga", 0.8331, 0.6648, 0.608], ["Ga", 0.8353, 0.166, 0.6094], ["N", 0.1644, 0.6639, 0.5968], ["N", 0.3367, 0.9984, 0.596], ["N", 0.1662, 0.1656, 0.597], ["N", 0.3323, 0.4978, 0.5951], ["N", 0.5004, 0.8333, 0.5967], ["N", 0.4997, 0.3314, 0.5965], ["N", 0.6674, 0.6654, 0.594], ["N", 0.8347, 0.0008, 0.5953], ["N", 0.6682, 0.1661, 0.5966], ["N", 0.8349, 0.4975, 0.5968], ["N", 0.0016, 0.8332, 0.5947], ["N", 0.0022, 0.3338, 0.5963], ["Ga", 0.1658, 0.6656, 0.554], ["Ga", 0.3342, 0.9997, 0.5536], ["Ga", 0.1667, 0.1671, 0.5537], ["Ga", 0.3329, 0.4995, 0.5532], ["Ga", 0.5, 0.8337, 0.5538], ["Ga", 0.5002, 0.3332, 0.5537], ["Ga", 0.6667, 0.6665, 0.5526], ["Ga", 0.8336, 0.0004, 0.553], ["Ga", 0.6667, 0.1664, 0.5539], ["Ga", 0.834, 0.4993, 0.5539], ["Ga", 0.0003, 0.8333, 0.5528], ["Ga", 0.0006, 0.3339, 0.5539], ["N", 0.0, 0.5, 0.5395], ["N", 0.1667, 0.8333, 0.5395], ["N", 0.0, 0.0, 0.5395], ["N", 0.1667, 0.3333, 0.5395], ["N", 0.3333, 0.6667, 0.5395], ["N", 0.3333, 0.1667, 0.5395], ["N", 0.5, 0.5, 0.5395], ["N", 0.6667, 0.8333, 0.5395], ["N", 0.5, 0.0, 0.5395], ["N", 0.6667, 0.3333, 0.5395], ["N", 0.8333, 0.6667, 0.5395], ["N", 0.8333, 0.1667, 0.5395], ["Ga", 0.0, 0.5, 0.497], ["Ga", 0.1667, 0.8333, 0.497], ["Ga", 0.0, 0.0, 0.497], ["Ga", 0.1667, 0.3333, 0.497], ["Ga", 0.3333, 0.6667, 0.497], ["Ga", 0.3333, 0.1667, 0.497], ["Ga", 0.5, 0.5, 0.497], ["Ga", 0.6667, 0.8333, 0.497], ["Ga", 0.5, 0.0, 0.497], ["Ga", 0.6667, 0.3333, 0.497], ["Ga", 0.8333, 0.6667, 0.497], ["Ga", 0.8333, 0.1667, 0.497], ["N", 0.1667, 0.6667, 0.4831], ["N", 0.3333, 1.0, 0.4831], ["N", 0.1667, 0.1667, 0.4831], ["N", 0.3333, 0.5, 0.4831], ["N", 0.5, 0.8333, 0.4831], ["N", 0.5, 0.3333, 0.4831], ["N", 0.6667, 0.6667, 0.4831], ["N", 0.8333, 1.0, 0.4831], ["N", 0.6667, 0.1667, 0.4831], ["N", 0.8333, 0.5, 0.4831], ["N", 0.0, 0.8333, 0.4831], ["N", 1.0, 0.3333, 0.4831], ["Ga", 0.1667, 0.6667, 0.4405], ["Ga", 0.3333, 1.0, 0.4405], ["Ga", 0.1667, 0.1667, 0.4405], ["Ga", 0.3333, 0.5, 0.4405], ["Ga", 0.5, 0.8333, 0.4405], ["Ga", 0.5, 0.3333, 0.4405], ["Ga", 0.6667, 0.6667, 0.4405], ["Ga", 0.8333, 1.0, 0.4405], ["Ga", 0.6667, 0.1667, 0.4405], ["Ga", 0.8333, 0.5, 0.4405], ["Ga", 0.0, 0.8333, 0.4405], ["Ga", 1.0, 0.3333, 0.4405], ["N", 0.0, 0.5, 0.4266], ["N", 0.1667, 0.8333, 0.4266], ["N", 0.0, 0.0, 0.4266], ["N", 0.1667, 0.3333, 0.4266], ["N", 0.3333, 0.6667, 0.4266], ["N", 0.3333, 0.1667, 0.4266], ["N", 0.5, 0.5, 0.4266], ["N", 0.6667, 0.8333, 0.4266], ["N", 0.5, 0.0, 0.4266], ["N", 0.6667, 0.3333, 0.4266], ["N", 0.8333, 0.6667, 0.4266], ["N", 0.8333, 0.1667, 0.4266], ["Ga", 0.0, 0.5, 0.3841], ["Ga", 0.1667, 0.8333, 0.3841], ["Ga", 0.0, 0.0, 0.3841], ["Ga", 0.1667, 0.3333, 0.3841], ["Ga", 0.3333, 0.6667, 0.3841], ["Ga", 0.3333, 0.1667, 0.3841], ["Ga", 0.5, 0.5, 0.3841], ["Ga", 0.6667, 0.8333, 0.3841], ["Ga", 0.5, 0.0, 0.3841], ["Ga", 0.6667, 0.3333, 0.3841], ["Ga", 0.8333, 0.6667, 0.3841], ["Ga", 0.8333, 0.1667, 0.3841], ["N", 0.1667, 0.6667, 0.3702], ["N", 0.3333, 1.0, 0.3702], ["N", 0.1667, 0.1667, 0.3702], ["N", 0.3333, 0.5, 0.3702], ["N", 0.5, 0.8333, 0.3702], ["N", 0.5, 0.3333, 0.3702], ["N", 0.6667, 0.6667, 0.3702], ["N", 0.8333, 1.0, 0.3702], ["N", 0.6667, 0.1667, 0.3702], ["N", 0.8333, 0.5, 0.3702], ["N", 0.0, 0.8333, 0.3702], ["N", 1.0, 0.3333, 0.3702], ["H", 0.3333, 1.0, 0.348], ["H", 0.1667, 0.1667, 0.348], ["H", 0.3333, 0.5, 0.348], ["H", 0.5, 0.8333, 0.348], ["H", 0.6667, 0.6667, 0.348], ["H", 0.6667, 0.1667, 0.348], ["H", 0.8333, 0.5, 0.348], ["H", 0.0, 0.8333, 0.348], ["H", 1.0, 0.3333, 0.348], ["Ga", 0.0008, 0.5046, 0.9987], ["Ga", 0.1648, 0.8331, 0.9998], ["Ga", 0.0036, 0.004, 0.9994], ["Ga", 0.1699, 0.3403, 0.9967], ["Ga", 0.3366, 0.6769, 0.9969], ["Ga", 0.3407, 0.1663, 0.9992], ["Ga", 0.5027, 0.4981, 0.0029], ["Ga", 0.6683, 0.8293, 0.9995], ["Ga", 0.5071, 0.0012, 0.0009], ["Ga", 0.672, 0.3384, 0.0031], ["Ga", 0.8312, 0.6682, 0.0017], ["Ga", 0.8344, 0.171, 0.0004], ["N", 0.1693, 0.6688, 0.0135], ["N", 0.3342, 0.9972, 0.0134], ["N", 0.1743, 0.1734, 0.0118], ["N", 0.3346, 0.506, 0.0115], ["N", 0.5045, 0.834, 0.0135], ["N", 0.4995, 0.3292, 0.0157], ["N", 0.6676, 0.6665, 0.0161], ["N", 0.8344, 0.0012, 0.0128], ["N", 0.6713, 0.169, 0.0159], ["N", 0.8371, 0.5051, 0.0151], ["N", 0.9992, 0.8377, 0.0143], ["N", 0.0048, 0.3392, 0.0129], ["Ga", 0.1673, 0.6669, 0.0557], ["Ga", 0.3333, 0.9995, 0.056], ["Ga", 0.1683, 0.1683, 0.0553], ["Ga", 0.3326, 0.5012, 0.0553], ["Ga", 0.5004, 0.8328, 0.0559], ["Ga", 0.4995, 0.332, 0.0572], ["Ga", 0.6674, 0.6672, 0.0574], ["Ga", 0.8332, 0.9998, 0.0557], ["Ga", 0.6675, 0.1666, 0.0572], ["Ga", 0.8345, 0.5009, 0.0569], ["Ga", 0.0001, 0.8342, 0.0564], ["Ga", 0.0011, 0.3347, 0.0556], ["N", 0.0, 0.5, 0.0704], ["N", 0.1667, 0.8333, 0.0704], ["N", 0.0, 0.0, 0.0704], ["N", 0.1667, 0.3333, 0.0704], ["N", 0.3333, 0.6667, 0.0704], ["N", 0.3333, 0.1667, 0.0704], ["N", 0.5, 0.5, 0.0704], ["N", 0.6667, 0.8333, 0.0704], ["N", 0.5, 0.0, 0.0704], ["N", 0.6667, 0.3333, 0.0704], ["N", 0.8333, 0.6667, 0.0704], ["N", 0.8333, 0.1667, 0.0704], ["Ga", 0.0, 0.5, 0.1129], ["Ga", 0.1667, 0.8333, 0.1129], ["Ga", 0.0, 0.0, 0.1129], ["Ga", 0.1667, 0.3333, 0.1129], ["Ga", 0.3333, 0.6667, 0.1129], ["Ga", 0.3333, 0.1667, 0.1129], ["Ga", 0.5, 0.5, 0.1129], ["Ga", 0.6667, 0.8333, 0.1129], ["Ga", 0.5, 0.0, 0.1129], ["Ga", 0.6667, 0.3333, 0.1129], ["Ga", 0.8333, 0.6667, 0.1129], ["Ga", 0.8333, 0.1667, 0.1129], ["N", 0.1667, 0.6667, 0.1268], ["N", 0.3333, 1.0, 0.1268], ["N", 0.1667, 0.1667, 0.1268], ["N", 0.3333, 0.5, 0.1268], ["N", 0.5, 0.8333, 0.1268], ["N", 0.5, 0.3333, 0.1268], ["N", 0.6667, 0.6667, 0.1268], ["N", 0.8333, 1.0, 0.1268], ["N", 0.6667, 0.1667, 0.1268], ["N", 0.8333, 0.5, 0.1268], ["N", 0.0, 0.8333, 0.1268], ["N", 1.0, 0.3333, 0.1268], ["Ga", 0.1667, 0.6667, 0.1694], ["Ga", 0.3333, 1.0, 0.1694], ["Ga", 0.1667, 0.1667, 0.1694], ["Ga", 0.3333, 0.5, 0.1694], ["Ga", 0.5, 0.8333, 0.1694], ["Ga", 0.5, 0.3333, 0.1694], ["Ga", 0.6667, 0.6667, 0.1694], ["Ga", 0.8333, 1.0, 0.1694], ["Ga", 0.6667, 0.1667, 0.1694], ["Ga", 0.8333, 0.5, 0.1694], ["Ga", 0.0, 0.8333, 0.1694], ["Ga", 1.0, 0.3333, 0.1694], ["N", 0.0, 0.5, 0.1833], ["N", 0.1667, 0.8333, 0.1833], ["N", 0.0, 0.0, 0.1833], ["N", 0.1667, 0.3333, 0.1833], ["N", 0.3333, 0.6667, 0.1833], ["N", 0.3333, 0.1667, 0.1833], ["N", 0.5, 0.5, 0.1833], ["N", 0.6667, 0.8333, 0.1833], ["N", 0.5, 0.0, 0.1833], ["N", 0.6667, 0.3333, 0.1833], ["N", 0.8333, 0.6667, 0.1833], ["N", 0.8333, 0.1667, 0.1833], ["Ga", 0.0, 0.5, 0.2258], ["Ga", 0.1667, 0.8333, 0.2258], ["Ga", 0.0, 0.0, 0.2258], ["Ga", 0.1667, 0.3333, 0.2258], ["Ga", 0.3333, 0.6667, 0.2258], ["Ga", 0.3333, 0.1667, 0.2258], ["Ga", 0.5, 0.5, 0.2258], ["Ga", 0.6667, 0.8333, 0.2258], ["Ga", 0.5, 0.0, 0.2258], ["Ga", 0.6667, 0.3333, 0.2258], ["Ga", 0.8333, 0.6667, 0.2258], ["Ga", 0.8333, 0.1667, 0.2258], ["N", 0.1667, 0.6667, 0.2397], ["N", 0.3333, 1.0, 0.2397], ["N", 0.1667, 0.1667, 0.2397], ["N", 0.3333, 0.5, 0.2397], ["N", 0.5, 0.8333, 0.2397], ["N", 0.5, 0.3333, 0.2397], ["N", 0.6667, 0.6667, 0.2397], ["N", 0.8333, 1.0, 0.2397], ["N", 0.6667, 0.1667, 0.2397], ["N", 0.8333, 0.5, 0.2397], ["N", 0.0, 0.8333, 0.2397], ["N", 1.0, 0.3333, 0.2397], ["H", 0.3333, 1.0, 0.2619], ["H", 0.1667, 0.1667, 0.2619], ["H", 0.3333, 0.5, 0.2619], ["H", 0.5, 0.8333, 0.2619], ["H", 0.6667, 0.6667, 0.2619], ["H", 0.6667, 0.1667, 0.2619], ["H", 0.8333, 0.5, 0.2619], ["H", 0.0, 0.8333, 0.2619], ["H", 1.0, 0.3333, 0.2619], ["O", 0.6954, 0.9433, 0.8669], ["O", 0.5495, 0.0376, 0.9621], ["O", 0.5406, 0.4844, 0.9654], ["O", 0.1606, 0.9137, 0.7068], ["Ta", 0.2683, 0.4376, 0.9175], ["O", 0.3535, 0.7767, 0.8725], ["Ta", 0.3443, 0.2589, 0.7129], ["Ta", 0.4691, 0.9969, 0.7799], ["O", 0.5015, 0.5285, 0.647], ["O", 0.9821, 0.9597, 0.6519], ["O", 0.5626, 0.4364, 0.8551], ["Si", 0.8218, 0.8111, 0.6598], ["O", 0.9293, 0.3651, 0.7629], ["O", 0.166, 0.3424, 0.6518], ["O", 0.834, 0.0236, 0.9142], ["O", 0.7717, 0.5311, 0.7456], ["Ta", 0.6103, 0.3471, 0.8827], ["O", 0.6532, 0.4786, 0.912], ["O", 0.8612, 0.7598, 0.8564], ["Ta", 0.6997, 0.811, 0.7252], ["O", 0.6113, 0.6695, 0.8313], ["Ta", 0.3199, 0.2285, 0.7938], ["O", 0.1253, 0.3064, 0.7993], ["O", 0.8151, 0.4724, 0.87], ["O", 0.4668, 0.8499, 0.76], ["O", 0.9808, 0.6884, 0.9138], ["Ta", 0.9814, 0.1558, 0.9373], ["O", 0.2759, 0.5312, 0.7061], ["O", 0.3325, 0.651, 0.6489], ["O", 0.1608, 0.8521, 0.6486], ["Ta", 0.6432, 0.624, 0.9384], ["O", 0.3442, 0.7305, 0.9582], ["O", 0.0484, 0.1174, 0.8474], ["O", 0.3133, 0.4183, 0.8755], ["Ta", 0.8809, 0.6838, 0.7643], ["O", 0.6432, 0.1324, 0.7608], ["O", 0.0852, 0.2574, 0.901], ["O", 0.4446, 0.1687, 0.7014], ["O", 0.4509, 0.571, 0.9248], ["Si", 0.2079, 0.8521, 0.7338], ["O", 0.9699, 0.2766, 0.7102], ["O", 0.1143, 0.8176, 0.9614], ["O", 0.1589, 0.3487, 0.9548], ["O", 0.585, 0.0177, 0.8149], ["O", 0.8362, 0.8179, 0.7518], ["Ta", 0.9731, 0.0964, 0.8062], ["Ta", 0.3211, 0.1053, 0.9159], ["O", 0.7146, 0.2009, 0.7044], ["Ta", 0.3582, 0.7789, 0.9185], ["O", 0.3043, 0.2714, 0.8349], ["Ta", 0.3742, 0.6748, 0.735], ["Ta", 0.003, 0.3209, 0.6701], ["O", 0.8707, 0.1926, 0.9608], ["O", 0.9925, 0.5401, 0.96], ["O", 0.3184, 0.978, 0.7543], ["O", 0.0703, 0.7474, 0.7531], ["Ta", 0.0911, 0.4427, 0.7857], ["O", 0.2496, 0.5605, 0.7643], ["Ta", 0.198, 0.2039, 0.8725], ["Si", 0.7776, 0.7491, 0.8263], ["O", 0.4393, 0.4351, 0.7975], ["Ta", 0.1594, 0.9922, 0.6702], ["O", 0.8363, 0.9062, 0.8136], ["Ta", 0.2601, 0.7092, 0.8376], ["Si", 0.9856, 0.6745, 0.9492], ["O", 0.3339, 0.5864, 0.8302], ["Ta", 0.5854, 0.1744, 0.6766], ["O", 0.0969, 0.7099, 0.8557], ["O", 0.0884, 0.5538, 0.8148], ["O", 0.8733, 0.1866, 0.8266], ["O", 0.8348, 0.6623, 0.9599], ["O", 0.5392, 0.1904, 0.9164], ["O", 0.5447, 0.6745, 0.7472], ["O", 0.5217, 0.0218, 0.6519], ["O", 0.3946, 0.198, 0.8786], ["O", 0.742, 0.992, 0.726], ["O", 0.302, 0.2669, 0.9215], ["Ta", 0.7036, 0.0916, 0.8452], ["O", 0.6666, 0.7758, 0.9616], ["O", 0.8349, 0.6843, 0.6471], ["O", 0.7051, 0.8407, 0.647], ["O", 0.437, 0.4328, 0.6982], ["O", 0.389, 0.1479, 0.9595], ["O", 0.86, 0.1758, 0.6499], ["O", 0.6763, 0.3202, 0.964], ["O", 0.1291, 0.0762, 0.7941], ["Ta", 0.9342, 0.6588, 0.8746], ["O", 0.6595, 0.2088, 0.8651], ["O", 0.2783, 0.7671, 0.7205], ["O", 0.3278, 0.8466, 0.8099], ["O", 0.0246, 0.044, 0.9594], ["O", 0.4317, 0.1522, 0.7966], ["O", 0.3103, 0.9196, 0.9172], ["O", 0.5527, 0.8702, 0.9144], ["O", 0.5274, 0.7417, 0.6974], ["O", 0.8252, 0.6644, 0.8041], ["O", 0.896, 0.1145, 0.77], ["Si", 0.6971, 0.8914, 0.9004], ["O", 0.7066, 0.7523, 0.9038], ["O", 0.1493, 0.033, 0.8943], ["Ta", 0.8166, 0.1864, 0.741], ["Ta", 0.4391, 0.4928, 0.8356], ["O", 0.8071, 0.7966, 0.6946], ["O", 0.3197, 0.2661, 0.7526], ["O", 0.6581, 0.3208, 0.6508], ["O", 0.3088, 0.1347, 0.6496], ["Si", 0.5542, 0.1779, 0.9516], ["Ta", 0.4113, 0.5806, 0.6744], ["O", 0.9942, 0.4683, 0.6529], ["O", 0.22, 0.5771, 0.9112], ["O", 0.173, 0.1557, 0.6957]]}, "structure_after_r2scan": {"lattice_angstrom": [[9.567, 5.524, 0.0], [-9.567, 5.524, 0.0], [0.0, 0.0, 46.002]], "sites_fractional": [["Ga", 0.0003, 0.4982, 0.613], ["Ga", 0.1667, 0.8329, 0.6091], ["Ga", 0.9947, 0.9951, 0.6084], ["Ga", 0.1709, 0.3377, 0.6105], ["Ga", 0.3329, 0.6669, 0.6076], ["Ga", 0.332, 0.163, 0.61], ["Ga", 0.5013, 0.5017, 0.6082], ["Ga", 0.6653, 0.8313, 0.608], ["Ga", 0.5021, 1.0, 0.6111], ["Ga", 0.6661, 0.3321, 0.6113], ["Ga", 0.8319, 0.6647, 0.6084], ["Ga", 0.8426, 0.1695, 0.6119], ["N", 0.1624, 0.6644, 0.5965], ["N", 0.3361, 0.9991, 0.5959], ["N", 0.164, 0.1654, 0.5974], ["N", 0.3332, 0.4994, 0.5944], ["N", 0.5008, 0.8356, 0.5958], ["N", 0.4989, 0.3305, 0.5967], ["N", 0.6664, 0.6656, 0.594], ["N", 0.8342, 0.0021, 0.5957], ["N", 0.6723, 0.1671, 0.5978], ["N", 0.8341, 0.4971, 0.5974], ["N", 0.0001, 0.8331, 0.5949], ["N", 0.0043, 0.3368, 0.5964], ["Ga", 0.1649, 0.6656, 0.5538], ["Ga", 0.3341, 0.9998, 0.5536], ["Ga", 0.1663, 0.1671, 0.5539], ["Ga", 0.333, 0.4995, 0.5529], ["Ga", 0.5003, 0.8343, 0.5533], ["Ga", 0.5001, 0.3329, 0.5538], ["Ga", 0.6666, 0.6665, 0.5526], ["Ga", 0.8337, 0.0012, 0.5534], ["Ga", 0.6679, 0.1667, 0.5546], ["Ga", 0.8339, 0.4991, 0.5543], ["Ga", 0.0, 0.8333, 0.553], ["Ga", 0.0006, 0.3342, 0.5541], ["N", 0.0, 0.5, 0.5395], ["N", 0.1667, 0.8333, 0.5395], ["N", 0.0, 0.0, 0.5395], ["N", 0.1667, 0.3333, 0.5395], ["N", 0.3333, 0.6667, 0.5395], ["N", 0.3333, 0.1667, 0.5395], ["N", 0.5, 0.5, 0.5395], ["N", 0.6667, 0.8333, 0.5395], ["N", 0.5, 0.0, 0.5395], ["N", 0.6667, 0.3333, 0.5395], ["N", 0.8333, 0.6667, 0.5395], ["N", 0.8333, 0.1667, 0.5395], ["Ga", 0.0, 0.5, 0.497], ["Ga", 0.1667, 0.8333, 0.497], ["Ga", 0.0, 0.0, 0.497], ["Ga", 0.1667, 0.3333, 0.497], ["Ga", 0.3333, 0.6667, 0.497], ["Ga", 0.3333, 0.1667, 0.497], ["Ga", 0.5, 0.5, 0.497], ["Ga", 0.6667, 0.8333, 0.497], ["Ga", 0.5, 0.0, 0.497], ["Ga", 0.6667, 0.3333, 0.497], ["Ga", 0.8333, 0.6667, 0.497], ["Ga", 0.8333, 0.1667, 0.497], ["N", 0.1667, 0.6667, 0.4831], ["N", 0.3333, 1.0, 0.4831], ["N", 0.1667, 0.1667, 0.4831], ["N", 0.3333, 0.5, 0.4831], ["N", 0.5, 0.8333, 0.4831], ["N", 0.5, 0.3333, 0.4831], ["N", 0.6667, 0.6667, 0.4831], ["N", 0.8333, 1.0, 0.4831], ["N", 0.6667, 0.1667, 0.4831], ["N", 0.8333, 0.5, 0.4831], ["N", 0.0, 0.8333, 0.4831], ["N", 1.0, 0.3333, 0.4831], ["Ga", 0.1667, 0.6667, 0.4405], ["Ga", 0.3333, 1.0, 0.4405], ["Ga", 0.1667, 0.1667, 0.4405], ["Ga", 0.3333, 0.5, 0.4405], ["Ga", 0.5, 0.8333, 0.4405], ["Ga", 0.5, 0.3333, 0.4405], ["Ga", 0.6667, 0.6667, 0.4405], ["Ga", 0.8333, 1.0, 0.4405], ["Ga", 0.6667, 0.1667, 0.4405], ["Ga", 0.8333, 0.5, 0.4405], ["Ga", 0.0, 0.8333, 0.4405], ["Ga", 1.0, 0.3333, 0.4405], ["N", 0.0, 0.5, 0.4266], ["N", 0.1667, 0.8333, 0.4266], ["N", 0.0, 0.0, 0.4266], ["N", 0.1667, 0.3333, 0.4266], ["N", 0.3333, 0.6667, 0.4266], ["N", 0.3333, 0.1667, 0.4266], ["N", 0.5, 0.5, 0.4266], ["N", 0.6667, 0.8333, 0.4266], ["N", 0.5, 0.0, 0.4266], ["N", 0.6667, 0.3333, 0.4266], ["N", 0.8333, 0.6667, 0.4266], ["N", 0.8333, 0.1667, 0.4266], ["Ga", 0.0, 0.5, 0.3841], ["Ga", 0.1667, 0.8333, 0.3841], ["Ga", 0.0, 0.0, 0.3841], ["Ga", 0.1667, 0.3333, 0.3841], ["Ga", 0.3333, 0.6667, 0.3841], ["Ga", 0.3333, 0.1667, 0.3841], ["Ga", 0.5, 0.5, 0.3841], ["Ga", 0.6667, 0.8333, 0.3841], ["Ga", 0.5, 0.0, 0.3841], ["Ga", 0.6667, 0.3333, 0.3841], ["Ga", 0.8333, 0.6667, 0.3841], ["Ga", 0.8333, 0.1667, 0.3841], ["N", 0.1667, 0.6667, 0.3702], ["N", 0.3333, 1.0, 0.3702], ["N", 0.1667, 0.1667, 0.3702], ["N", 0.3333, 0.5, 0.3702], ["N", 0.5, 0.8333, 0.3702], ["N", 0.5, 0.3333, 0.3702], ["N", 0.6667, 0.6667, 0.3702], ["N", 0.8333, 1.0, 0.3702], ["N", 0.6667, 0.1667, 0.3702], ["N", 0.8333, 0.5, 0.3702], ["N", 0.0, 0.8333, 0.3702], ["N", 1.0, 0.3333, 0.3702], ["H", 0.3333, 1.0, 0.348], ["H", 0.1667, 0.1667, 0.348], ["H", 0.3333, 0.5, 0.348], ["H", 0.5, 0.8333, 0.348], ["H", 0.6667, 0.6667, 0.348], ["H", 0.6667, 0.1667, 0.348], ["H", 0.8333, 0.5, 0.348], ["H", 0.0, 0.8333, 0.348], ["H", 1.0, 0.3333, 0.348], ["Ga", 0.998, 0.5028, 0.9989], ["Ga", 0.161, 0.8308, 0.9995], ["Ga", 0.0, 0.0021, 0.9996], ["Ga", 0.1665, 0.3384, 0.9967], ["Ga", 0.3331, 0.6756, 0.9969], ["Ga", 0.3371, 0.1643, 0.9995], ["Ga", 0.4996, 0.4964, 0.0026], ["Ga", 0.6648, 0.8268, 0.9992], ["Ga", 0.5041, 1.0, 0.0007], ["Ga", 0.6691, 0.3363, 0.0027], ["Ga", 0.8283, 0.6662, 0.0018], ["Ga", 0.8317, 0.1691, 0.0008], ["N", 0.1665, 0.6675, 0.0135], ["N", 0.3311, 0.9952, 0.0133], ["N", 0.1711, 0.1718, 0.0117], ["N", 0.3318, 0.5047, 0.0114], ["N", 0.5018, 0.8327, 0.0132], ["N", 0.497, 0.3279, 0.0155], ["N", 0.6648, 0.6646, 0.0159], ["N", 0.8311, 0.9989, 0.0129], ["N", 0.6686, 0.1676, 0.0157], ["N", 0.8339, 0.503, 0.015], ["N", 0.9963, 0.8359, 0.0143], ["N", 0.0022, 0.3375, 0.013], ["Ga", 0.1669, 0.6668, 0.0558], ["Ga", 0.3328, 0.9991, 0.056], ["Ga", 0.1679, 0.1682, 0.0554], ["Ga", 0.3321, 0.501, 0.0552], ["Ga", 0.5001, 0.8328, 0.0558], ["Ga", 0.4994, 0.332, 0.0572], ["Ga", 0.667, 0.6669, 0.0573], ["Ga", 0.8326, 0.9994, 0.0558], ["Ga", 0.6671, 0.1665, 0.0572], ["Ga", 0.8339, 0.5006, 0.0569], ["Ga", 0.9997, 0.8339, 0.0565], ["Ga", 0.0008, 0.3346, 0.0557], ["N", 0.0, 0.5, 0.0704], ["N", 0.1667, 0.8333, 0.0704], ["N", 0.0, 0.0, 0.0704], ["N", 0.1667, 0.3333, 0.0704], ["N", 0.3333, 0.6667, 0.0704], ["N", 0.3333, 0.1667, 0.0704], ["N", 0.5, 0.5, 0.0704], ["N", 0.6667, 0.8333, 0.0704], ["N", 0.5, 0.0, 0.0704], ["N", 0.6667, 0.3333, 0.0704], ["N", 0.8333, 0.6667, 0.0704], ["N", 0.8333, 0.1667, 0.0704], ["Ga", 0.0, 0.5, 0.1129], ["Ga", 0.1667, 0.8333, 0.1129], ["Ga", 0.0, 0.0, 0.1129], ["Ga", 0.1667, 0.3333, 0.1129], ["Ga", 0.3333, 0.6667, 0.1129], ["Ga", 0.3333, 0.1667, 0.1129], ["Ga", 0.5, 0.5, 0.1129], ["Ga", 0.6667, 0.8333, 0.1129], ["Ga", 0.5, 0.0, 0.1129], ["Ga", 0.6667, 0.3333, 0.1129], ["Ga", 0.8333, 0.6667, 0.1129], ["Ga", 0.8333, 0.1667, 0.1129], ["N", 0.1667, 0.6667, 0.1268], ["N", 0.3333, 1.0, 0.1268], ["N", 0.1667, 0.1667, 0.1268], ["N", 0.3333, 0.5, 0.1268], ["N", 0.5, 0.8333, 0.1268], ["N", 0.5, 0.3333, 0.1268], ["N", 0.6667, 0.6667, 0.1268], ["N", 0.8333, 1.0, 0.1268], ["N", 0.6667, 0.1667, 0.1268], ["N", 0.8333, 0.5, 0.1268], ["N", 0.0, 0.8333, 0.1268], ["N", 1.0, 0.3333, 0.1268], ["Ga", 0.1667, 0.6667, 0.1694], ["Ga", 0.3333, 1.0, 0.1694], ["Ga", 0.1667, 0.1667, 0.1694], ["Ga", 0.3333, 0.5, 0.1694], ["Ga", 0.5, 0.8333, 0.1694], ["Ga", 0.5, 0.3333, 0.1694], ["Ga", 0.6667, 0.6667, 0.1694], ["Ga", 0.8333, 1.0, 0.1694], ["Ga", 0.6667, 0.1667, 0.1694], ["Ga", 0.8333, 0.5, 0.1694], ["Ga", 0.0, 0.8333, 0.1694], ["Ga", 1.0, 0.3333, 0.1694], ["N", 0.0, 0.5, 0.1833], ["N", 0.1667, 0.8333, 0.1833], ["N", 0.0, 0.0, 0.1833], ["N", 0.1667, 0.3333, 0.1833], ["N", 0.3333, 0.6667, 0.1833], ["N", 0.3333, 0.1667, 0.1833], ["N", 0.5, 0.5, 0.1833], ["N", 0.6667, 0.8333, 0.1833], ["N", 0.5, 0.0, 0.1833], ["N", 0.6667, 0.3333, 0.1833], ["N", 0.8333, 0.6667, 0.1833], ["N", 0.8333, 0.1667, 0.1833], ["Ga", 0.0, 0.5, 0.2258], ["Ga", 0.1667, 0.8333, 0.2258], ["Ga", 0.0, 0.0, 0.2258], ["Ga", 0.1667, 0.3333, 0.2258], ["Ga", 0.3333, 0.6667, 0.2258], ["Ga", 0.3333, 0.1667, 0.2258], ["Ga", 0.5, 0.5, 0.2258], ["Ga", 0.6667, 0.8333, 0.2258], ["Ga", 0.5, 0.0, 0.2258], ["Ga", 0.6667, 0.3333, 0.2258], ["Ga", 0.8333, 0.6667, 0.2258], ["Ga", 0.8333, 0.1667, 0.2258], ["N", 0.1667, 0.6667, 0.2397], ["N", 0.3333, 1.0, 0.2397], ["N", 0.1667, 0.1667, 0.2397], ["N", 0.3333, 0.5, 0.2397], ["N", 0.5, 0.8333, 0.2397], ["N", 0.5, 0.3333, 0.2397], ["N", 0.6667, 0.6667, 0.2397], ["N", 0.8333, 1.0, 0.2397], ["N", 0.6667, 0.1667, 0.2397], ["N", 0.8333, 0.5, 0.2397], ["N", 0.0, 0.8333, 0.2397], ["N", 1.0, 0.3333, 0.2397], ["H", 0.3333, 1.0, 0.2619], ["H", 0.1667, 0.1667, 0.2619], ["H", 0.3333, 0.5, 0.2619], ["H", 0.5, 0.8333, 0.2619], ["H", 0.6667, 0.6667, 0.2619], ["H", 0.6667, 0.1667, 0.2619], ["H", 0.8333, 0.5, 0.2619], ["H", 0.0, 0.8333, 0.2619], ["H", 1.0, 0.3333, 0.2619], ["O", 0.681, 0.9359, 0.8667], ["O", 0.5412, 0.0347, 0.9618], ["O", 0.5301, 0.4794, 0.9648], ["O", 0.1298, 0.9019, 0.7064], ["Ta", 0.2576, 0.4294, 0.9175], ["O", 0.3314, 0.7644, 0.8717], ["Ta", 0.3196, 0.2495, 0.7136], ["Ta", 0.432, 0.9693, 0.7792], ["O", 0.4864, 0.515, 0.6471], ["O", 0.9681, 0.9495, 0.6527], ["O", 0.5448, 0.4203, 0.8539], ["Si", 0.8045, 0.8022, 0.6605], ["O", 0.8833, 0.335, 0.7643], ["O", 0.1913, 0.3683, 0.6514], ["O", 0.8191, 0.0161, 0.9148], ["O", 0.7247, 0.4998, 0.7451], ["Ta", 0.5935, 0.3342, 0.8819], ["O", 0.6444, 0.4759, 0.9102], ["O", 0.8349, 0.7322, 0.8562], ["Ta", 0.6559, 0.7803, 0.7247], ["O", 0.5865, 0.6533, 0.8316], ["Ta", 0.293, 0.2084, 0.794], ["O", 0.0977, 0.2862, 0.7985], ["O", 0.7987, 0.4458, 0.8706], ["O", 0.4149, 0.8142, 0.7583], ["O", 0.9677, 0.6766, 0.9138], ["Ta", 0.9693, 0.1485, 0.9375], ["O", 0.2107, 0.4951, 0.6992], ["O", 0.3334, 0.6614, 0.6468], ["O", 0.1524, 0.8498, 0.6485], ["Ta", 0.6348, 0.6187, 0.938], ["O", 0.3339, 0.7246, 0.9579], ["O", 0.0232, 0.1059, 0.8475], ["O", 0.2977, 0.4037, 0.8753], ["Ta", 0.8379, 0.6528, 0.7632], ["O", 0.6054, 0.0994, 0.7598], ["O", 0.0699, 0.2505, 0.901], ["O", 0.4174, 0.1577, 0.7021], ["O", 0.4401, 0.5621, 0.9243], ["Si", 0.1687, 0.8291, 0.7329], ["O", 0.9376, 0.2625, 0.7112], ["O", 0.1053, 0.8112, 0.9613], ["O", 0.1499, 0.3431, 0.9549], ["O", 0.5542, 0.9871, 0.8131], ["O", 0.7882, 0.7845, 0.752], ["Ta", 0.946, 0.077, 0.806], ["Ta", 0.3062, 0.0972, 0.916], ["O", 0.681, 0.1753, 0.7042], ["Ta", 0.3426, 0.7693, 0.9181], ["O", 0.2804, 0.2525, 0.835], ["Ta", 0.333, 0.6507, 0.7323], ["Ta", 0.0254, 0.3438, 0.6748], ["O", 0.8619, 0.1888, 0.961], ["O", 0.9848, 0.5347, 0.9602], ["O", 0.2798, 0.9513, 0.7538], ["O", 0.0271, 0.7232, 0.7506], ["Ta", 0.0542, 0.4155, 0.7844], ["O", 0.2001, 0.5192, 0.7585], ["Ta", 0.1737, 0.1895, 0.8724], ["Si", 0.7527, 0.7274, 0.8263], ["O", 0.4154, 0.4153, 0.7975], ["Ta", 0.1465, 0.9875, 0.6701], ["O", 0.8141, 0.8861, 0.8141], ["Ta", 0.2352, 0.6905, 0.8373], ["Si", 0.976, 0.6678, 0.9491], ["O", 0.3097, 0.5684, 0.8304], ["Ta", 0.5595, 0.1647, 0.6765], ["O", 0.0699, 0.6832, 0.8558], ["O", 0.0676, 0.5367, 0.8127], ["O", 0.8441, 0.1678, 0.8247], ["O", 0.8255, 0.6562, 0.9599], ["O", 0.527, 0.1854, 0.9162], ["O", 0.4998, 0.6498, 0.7474], ["O", 0.5071, 0.0154, 0.6516], ["O", 0.3764, 0.1865, 0.8788], ["O", 0.7014, 0.962, 0.7262], ["O", 0.2859, 0.2573, 0.9221], ["Ta", 0.6736, 0.0713, 0.8433], ["O", 0.6576, 0.77, 0.9613], ["O", 0.8205, 0.6776, 0.6473], ["O", 0.6934, 0.8381, 0.6468], ["O", 0.4092, 0.4265, 0.7005], ["O", 0.3788, 0.1425, 0.9593], ["O", 0.9038, 0.1939, 0.6506], ["O", 0.6654, 0.3169, 0.9635], ["O", 0.1027, 0.0566, 0.7949], ["Ta", 0.9094, 0.6344, 0.8753], ["O", 0.6269, 0.1887, 0.8623], ["O", 0.2331, 0.7399, 0.7184], ["O", 0.2959, 0.8274, 0.8094], ["O", 0.0131, 0.0373, 0.9595], ["O", 0.4018, 0.1274, 0.7956], ["O", 0.2973, 0.9124, 0.917], ["O", 0.5367, 0.8624, 0.9136], ["O", 0.4752, 0.7047, 0.6977], ["O", 0.7928, 0.6394, 0.8036], ["O", 0.8697, 0.0907, 0.7689], ["Si", 0.6831, 0.8858, 0.9003], ["O", 0.6931, 0.7467, 0.9036], ["O", 0.1306, 0.0243, 0.8949], ["Ta", 0.7839, 0.1604, 0.7409], ["Ta", 0.4164, 0.4753, 0.8353], ["O", 0.7732, 0.7762, 0.6946], ["O", 0.2845, 0.244, 0.7531], ["O", 0.6463, 0.3141, 0.6515], ["O", 0.3019, 0.1305, 0.6497], ["Si", 0.5436, 0.174, 0.9513], ["Ta", 0.3685, 0.5478, 0.6705], ["O", 0.9968, 0.4711, 0.6539], ["O", 0.2067, 0.5676, 0.9111], ["O", 0.1529, 0.1525, 0.694]]}, "definitions": "The barrier for holes is the channel's valence edge less the insulator's, and that for electrons is the insulator's conduction edge less the channel's. By our own rule, the glass's valence edge passes over one filled level for every 20 anions, which in oxides usually puts it 0.2 to 0.7 eV under the highest, and with nitrogen can put it further. Its conduction edge passes over up to as many empty levels that are spread over fewer than ten atoms.", "run_times": ["r²SCAN and HSE06 on the channel's crystal (4 atoms): 11 s on 16 vCPUs (Intel Xeon).", "melt, quench and vibrations of the glass with PET-MAD, 6 runs (102 atoms): 1,055 to 2,287 s each on 4 vCPUs (AMD EPYC, Intel Xeon).", "r²SCAN relaxation of the glass in the DFT code, 6 runs (102 atoms): 179 to 364 s each on 16 vCPUs (AMD EPYC, Intel Xeon).", "levels of the glass in the DFT code, once with HSE06 and twice with dielectric-dependent PBE0, 6 runs (102 atoms): 189 to 661 s each on 16 vCPUs (AMD EPYC, Intel Xeon).", "melt and quench of the insulator on the channel with PET-MAD, 10 runs (279 atoms): 1,370 to 1,750 s each on 16 vCPUs (AMD EPYC).", "r²SCAN relaxation of the stack in the DFT code, 10 runs (369 atoms): 388 to 799 s each on 16 vCPUs (AMD EPYC, Intel Xeon)."]}